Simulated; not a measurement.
{"formula": "Sr3CeTh2P6", "space_group": "C2/m", "property": "band gap", "method": {"name": "HSE06, without phonons or spin–orbit coupling, but for the values that name the coupling", "program": "dft", "known_error": "In our three tests on gaps that end in an empty f level, HSE06 without spin–orbit coupling lay 0 to 1.1 eV above the measured optical gap."}, "notes": ["The change that spin–orbit coupling makes to the gap is from HSE06 made self-consistent with it.", "Coordinates of k are in the reciprocal axes of the conventional cell.", "The remaining notes are on the crystal's structure and ground state.", "r²SCAN leaves the 4f electron of trivalent Ce at the Fermi level, which can make an insulator a metal. A partly filled 4f shell has several states in r²SCAN, and a calculation can end in one that is up to 0.1 eV per atom above the lowest."], "caution": "The crystal's structure or ground state is in some doubt; see the notes after the results.", "values": {"band_gap_eV": 0.99, "gap_type": "indirect", "valence_top_at": "Γ", "conduction_bottom_at": "zone-boundary point k = (0, 1, 0)", "least_direct_gap_eV": 1.28, "least_direct_gap_at": "zone-boundary point k = (0.5, 0.5, −0.5)", "band_gap_with_spin_orbit_eV": 0.95, "least_direct_gap_with_spin_orbit_eV": 1.18}, "structure": {"cell": {"a": 7.339, "b": 12.713, "c": 7.398, "beta": 109.31}, "sites": [["Sr", "2a", 0, 0, 0], ["Sr", "4g", 0, 0.3332, 0], ["Ce", "2d", 0, 0.5, 0.5], ["Th", "4h", 0, 0.1666, 0.5], ["P", "4i", 0.2448, 0, 0.723], ["P", "8j", 0.2393, 0.3352, 0.7235]], "relaxed_in": "r²SCAN+rVV10", "starting_structure": "a calculated one from the Alexandria database"}, "ground_state": {"method": "r²SCAN+rVV10", "program": "dft", "energy_above_hull_meV_per_atom": 1, "band_gap_eV": 0.79, "band_gap_with_spin_orbit_eV": 0.74, "magnetic_order": "none"}, "notes_on_the_results": {"notes": ["The remaining notes are on the crystal's structure and ground state.", "Its Ce comes out tetravalent, with no moment, which is doubtful in a compound without N, O, F or Cl: in our tests Ce was trivalent in all 30 such compounds that had a gap and a measured structure, though most of their formulas ask for that. So the real crystal, if it exists, may have moments on Ce, and then a narrower gap or none, whatever the method's usual error."]}, "run_times": {"this_property": ["HSE06 single point with band energies, 2 runs (12 atoms): 57 s (18 k-points, bands at 3 k-points) and 4.0 min (60 k-points, bands at 8 k-points) on 16 vCPUs (Intel Xeon).", "HSE06+SOC single point with band energies (12 atoms, 18 k-points, bands at 3 k-points): 6.6 min on 16 vCPUs (AMD EPYC).", "Together these used 3.1 vCPU-hours."]}}